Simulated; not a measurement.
{"formula": "TiSi2O6", "space_group": "C2/c", "property": "Seebeck coefficient against doping and temperature", "of": {"carriers": "holes"}, "method": {"name": "Boltzmann equation at a constant relaxation time, on r²SCAN's bands with spin–orbit coupling", "program": "The DFT code and BoltzTraP2 26.3.1"}, "notes": ["BoltzTraP2 interpolated the bands from 118 k-points that symmetry leaves distinct, and misses further points near the edges by about 4 meV.", "Each mass is that of one parabolic band with as many holes and the same conductivity or Seebeck coefficient.", "The values without an axis are for grains of all orientations side by side. In so low a symmetry the axes are the conductivity's principal ones, which are found anew at each doping and temperature.", "While one sign of carrier conducts, the coefficient depends on how the relaxation time changes with energy, and not on its length. The second set of values has scattering in proportion to the density of states, which in doped crystals missed measurements by more, nearly always falling short, and sometimes had the wrong sign.", "Doping only moves the Fermi level in the static crystal's bands, which is crude at 10²¹ per cm³. Phonon drag and polarons are left out, and whether the crystal can be so doped or so heated isn't calculated.", "The remaining notes are on the crystal's structure and ground state.", "In a wide-gap oxide of Ti, V, Nb, Ta, Mo or W, the gap in r²SCAN is typically 0 to 15% below the measured edge of absorption, by our tests."], "caution": "Some of these results are doubtful; see the notes after them.", "values": {"net_doping_per_cm3": [1e+18, 1e+19, 1e+20, 1e+21], "seebeck_coefficient_microvolt_per_K": {"300 K": [684, 486, 288, 98], "600 K": [750, 552, 354, 161], "900 K": [798, 600, 402, 208]}, "seebeck_coefficient_with_scattering_by_density_of_states_microvolt_per_K": {"300 K": [660, 461, 264, 70], "600 K": [715, 516, 318, 118], "900 K": [754, 556, 357, 159]}, "seebeck_coefficient_by_axis_microvolt_per_K": {"best conducting": {"300 K": [683, 485, 287, 93], "600 K": [737, 539, 340, 142], "900 K": [777, 579, 381, 184]}, "second": {"300 K": [681, 483, 285, 97], "600 K": [753, 555, 357, 167], "900 K": [803, 604, 406, 213]}, "third": {"300 K": [728, 531, 337, 179], "600 K": [853, 655, 457, 264], "900 K": [892, 694, 496, 297]}}, "conductivity_over_relaxation_time_1e18_per_ohm_m_s": {"300 K": [0.011, 0.11, 1.0, 9.2], "600 K": [0.0079, 0.079, 0.77, 6.8], "900 K": [0.0056, 0.056, 0.56, 5.0]}, "conductivity_over_relaxation_time_by_axis_1e18_per_ohm_m_s": {"best conducting": {"300 K": [0.019, 0.19, 1.8, 16], "600 K": [0.013, 0.13, 1.3, 11], "900 K": [0.0087, 0.087, 0.86, 7.4]}, "second": {"300 K": [0.012, 0.12, 1.2, 10], "600 K": [0.0091, 0.09, 0.89, 7.8], "900 K": [0.0066, 0.066, 0.65, 5.9]}, "third": {"300 K": [0.00096, 0.0096, 0.097, 1.1], "600 K": [0.0014, 0.014, 0.14, 1.5], "900 K": [0.0016, 0.016, 0.16, 1.6]}}, "fermi_level_below_the_valence_band_top_eV": {"300 K": [-0.15, -0.09, -0.03, 0.06], "600 K": [-0.35, -0.23, -0.11, 0.02], "900 K": [-0.58, -0.4, -0.22, -0.03]}, "conductivity_mass_in_electron_masses": {"300 K": [2.7, 2.7, 2.7, 3.1], "600 K": [3.6, 3.6, 3.6, 4.2], "900 K": [5.0, 5.0, 5.1, 5.6]}, "seebeck_mass_in_electron_masses": {"300 K": [4.4, 4.4, 4.3, 3.5], "600 K": [3.7, 3.7, 3.6, 3.4], "900 K": [3.5, 3.5, 3.5, 3.4]}, "highest_power_factor_over_relaxation_time_1e10_W_per_m_K2_s": {"300 K": 12, "600 K": 18, "900 K": 22}, "doping_at_that_power_factor_per_cm3": {"300 K": 4e+20, "600 K": 8e+20, "900 K": 1e+21}, "seebeck_coefficient_at_that_power_factor_microvolt_per_K": {"300 K": 174, "600 K": 182, "900 K": 208}, "gap_of_these_bands_eV": 3.88}, "structure": {"cell": {"a": 9.615, "b": 8.729, "c": 5.312, "beta": 109.93}, "sites": [["Ti", "4e", 0, 0.1083, 0.25], ["Si", "8f", 0.2017, 0.4164, 0.2499], ["O", "8f", 0.1166, 0.0697, 0.6332], ["O", "8f", 0.1397, 0.2422, 0.2226], ["O", "8f", 0.1419, 0.4931, 0.9574]], "relaxed_in": "r²SCAN", "starting_structure": "a calculated one from the Materials Project"}, "ground_state": {"method": "r²SCAN", "program": "dft", "energy_above_hull_meV_per_atom": 24, "magnetic_order": "none"}, "notes_on_the_results": {"notes": ["The bands have a gap of 3.88 eV, against a gap of 3.88 eV without spin–orbit coupling.", "Within 0.3 eV of their top, the valence bands have maxima at Γ (one valley) and at the zone-boundary point k = (0.5, 0.5, 0) (2 valleys, 0.29 eV lower). Here k is in the reciprocal axes of the conventional cell. Valleys with a barrier of under 15 meV between them count as one.", "The highest power factor is sought among the dopings of 10¹⁷ to 10²¹ per cm³ that give the coefficient the carriers' own sign, and leave the Fermi level within 0.5 eV of the gap. At 900 K it is still rising at one of those limits."], "on_the_method": {"known_error": "In our only tests with gaps over 1 eV in r²SCAN, on three oxides and TiCoSb, whose gaps reach 2.2 eV, it fell short of all 14 measured coefficients, typically by a third."}}, "run_times": {"this_property": ["r²SCAN+SOC single point with band energies, 2 runs (18 atoms, 48 k-points): 19 s (bands at 54 k-points) and 25 s (bands at 104 k-points) on 16 vCPUs (AMD EPYC).", "BoltzTraP2, band interpolation and Boltzmann transport (18 atoms, 17 bands, 118 irreducible k-points): 6 s on 4 vCPUs (AMD EPYC).", "BoltzTraP2, band interpolation and search for valleys (18 atoms, 17 bands, 118 irreducible k-points): 3 s on 4 vCPUs (AMD EPYC).", "Together these used 12 vCPU-minutes."]}}